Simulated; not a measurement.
{"formula": "Sr4Nb3VO12", "space_group": "Im-3m", "property": "orbital make-up of the electronic states", "method": {"name": "r²SCAN+U (U = 1 eV on V), with Löwdin's projections of the states", "program": "our DFT code", "known_error": "In our tests on eleven compounds of Cr to Ni, VASP's U, which acts on other orbitals than our DFT code's, gave the d states 1 to 9 points more of the valence edge, in one made the lowest empty state another band's, and moved the d states' centre up by up to 0.4 eV and the anion's p down by up to 0.6 in the five where those were compared, while another choice of orbitals often changes a share by 10 to 60% of itself."}, "notes": ["Our DFT code projects the states on free atoms' orbitals, made orthogonal by Löwdin's method, and our own script averages over energy, so counts and shares are approximate.", "A shell's centre is the mean energy of the middle 80% of its filled states, over all its element's atoms, and its marks are the means around their 10% and 90% points. Its count includes its share of the bonds, so a formally empty shell has one too.", "What a shell has below the lowest energy that is counted, as in the 2s bands of N, O and F, is left out, so its count can be short.", "Energies are from the Fermi level, and states are counted down to −12 eV. A shell may have gaps between its marks, so its centre is a mean and needn't be a level. Weight in a distant band can pull a mark far out, and the centre too.", "The U lowers the filled states of the shell that it acts on and raises the empty ones, so these figures depend on its size.", "Densities of states are of both spins, and are converged to about 5%, except beside narrow peaks and in dips. Those at the Fermi level are averaged over about 0.1 eV, so beside a steep edge they take in its tail.", "The rest of the states lies in shells that aren't named, such as most elements' outer s, or in no orbital, as between the atoms. Most metals' empty p shells aren't projected on, so their neighbours' counts and shares take in part of that weight.", "The empty d shell of Sr is projected on for the shares, and not for the counts.", "The d shell of Sr is wide enough to take in part of the neighbours' states, so its weight at the Fermi level can be too high.", "The remaining notes are on the crystal's structure and ground state.", "r²SCAN+U can choose the wrong magnetic order, or give one to a crystal that really has none."], "caution": "The crystal's structure or ground state is in some doubt; see the notes after the results.", "values": {"filled_shells": {"Nb 4d": {"electrons_per_atom": 2.8, "centre_eV": -6.45, "lower_mark_eV": -8.3, "upper_mark_eV": -0.9}, "V 3d": {"electrons_per_atom": 3.3, "centre_eV": -2.37, "lower_mark_eV": -6.5, "upper_mark_eV": -0.6}, "O 2p": {"electrons_per_atom": 5.0, "centre_eV": -5.68, "lower_mark_eV": -7.7, "upper_mark_eV": -4.1}}, "states_at_the_fermi_level_per_eV_per_atom": 0.14, "mean_states_per_eV_per_atom_in_ranges_from_the_fermi_level": {"−1.5 to 0 eV": 0.13, "−0.3 to 0 eV": 0.12, "0 to 0.3 eV": 0.19, "0 to 1.5 eV": 0.34}, "shares_at_the_fermi_level_percent": {"Nb 4d": 75, "O 2p": 16, "V 3d": 4, "Sr 4d": 4, "the rest": 2}, "states_at_the_fermi_level_per_eV_per_atom_of_its_element": {"Sr 4d": 0.024, "Nb 4d": 0.69, "V 3d": 0.1, "O 2p": 0.036}}, "structure": {"cell": {"a": 8.025}, "sites": [["Sr", "8c", 0.25, 0.25, 0.25], ["Nb", "6b", 0, 0.5, 0.5], ["V", "2a", 0, 0, 0], ["O", "12d", 0.25, 0, 0.5], ["O", "12e", 0.2548, 0, 0]], "relaxed_in": "r²SCAN+U (U = 1 eV on V)", "starting_structure": "a calculated one from the Alexandria database"}, "ground_state": {"method": "r²SCAN+U", "program": "our DFT code", "energy_above_hull_meV_per_atom": 0, "magnetic_order": "antiferromagnetic", "kind_of_order_is_decided_in_this_method": false}, "notes_on_the_results": {"notes": ["Within 1.5 eV of the Fermi level the density of states, per eV and atom and averaged over about 0.1 eV, is highest (0.70) at +1.40 eV. Unaveraged, it is under 0.002, as in a gap or a very light band, from about −3.58 to −1.33 eV.", "The remaining notes are on the crystal's structure and ground state.", "The magnetic order is undecided, since the lowest states are too close to rank with confidence.", "The V ions lie on a symmetry axis and, by a rough count from the net moment, may have their d level partly filled. Uniform strains that split it led to no clearly lower state, but no run started from a Jahn–Teller distortion that alternates from ion to ion. So r²SCAN+U could have missed a gap that needs such a distortion, or an order of the orbitals or charges.", "The electrons with a U may settle in several states, and this is the lowest that a search found in this cell.", "The crystal comes out as a metal with its U, which suits insulators: a U favours moments, and an order of charges or orbitals that would open a gap can be missed."]}, "run_times": {"this_property": ["Our DFT code, r²SCAN+U single point with density of states, 2 runs (40 atoms, 5×5×5 k-mesh, 8×8×8 k-mesh for the density of states, spin-polarised): 55 to 58 s each on 16 vCPUs (AMD EPYC).", "Of these, the runs added for the analysis of the shells (methods run: r²SCAN+U) used 15 vCPU-minutes.", "Of these, the runs added for the analysis of the Fermi level (methods run: r²SCAN+U) used 15 vCPU-minutes.", "A calculation may also rest on runs that weren't added for it."]}}